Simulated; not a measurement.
{"formula": "K2CrO4", "space_group": "Pnma", "property": "the electronic and static permittivities, Born charges and optical vibrations at Γ", "method": {"name": "the dielectric response, starting from the crystal as relaxed in r²SCAN0", "program": "our DFT code", "run_in": "r²SCAN0", "as_run": ["Our DFT code calculated the response to a field and the vibrations at Γ by perturbation theory in r²SCAN0, for the relaxed crystal. The force constants come from a coarser k-mesh than usual, and are corrected by the change that r²SCAN shows between the two."], "by_quantity": ["birefringence: r²SCAN0, of the electrons alone, at long wavelengths; in size", "refractive index: r²SCAN0, of the electrons alone, at long wavelengths"], "in_general": "Perturbation theory gives the electronic permittivity and, except in most magnets, the Born charges. Where it can't take the ground state's functional, another stands in. Harmonic vibrations give the ions' part. Against measurements, r²SCAN's electronic permittivity was typically 5% off (HSE06's 2%), at worst 31% high or 66% low, and the top frequency 3%. Across 120 crystals, r²SCAN's static permittivity was typically 4% off below 20, and 21% above. Our DFT code gives the electrons' response and force constants. A repeat uses VASP. Our own scripts take slopes where runs give only forces or Berry phases, impose symmetry and sum rules, find the modes, and apply Gonze and Lee's formulas."}, "notes": ["Our DFT code calculated the response to a field and the vibrations at Γ by perturbation theory in r²SCAN0, for the relaxed crystal. The force constants come from a coarser k-mesh than usual, and are corrected by the change that r²SCAN shows between the two."], "values": {"electronic_permittivity": 2.57, "static_permittivity": 7.0, "refractive_index": 1.603, "birefringence": 0.018, "lowest_optical_vibration_at_Γ_in_cm⁻¹": 22, "highest_vibration_at_Γ_without_the_longitudinal_shift_in_cm⁻¹": 1021, "highest_vibration_at_Γ_with_the_longitudinal_shift_in_cm⁻¹": 1039}, "structure": {"cell": {"a": 7.596, "b": 5.836, "c": 10.31}, "sites": [["K", "4c", 0.0118, 0.25, 0.199], ["K", "4c", 0.3355, 0.25, 0.916], ["Cr", "4c", 0.2719, 0.25, 0.5782], ["O", "4c", 0.2003, 0.25, 0.4297], ["O", "4c", 0.4841, 0.25, 0.5805], ["O", "8d", 0.1978, 0.0236, 0.6508]], "relaxed_in": "r²SCAN0", "starting_structure": "a measured one from the Crystallography Open Database"}, "notes_on_the_results": {"notes": ["Electronic permittivity ε∞, with the ions held: 2.59 along a, 2.58 along b and 2.54 along c, with a mean of 2.57. Well below the gap and above the vibrations, the mean gives a refractive index of 1.603, and the birefringence is 0.018.", "Born charges in e, as means over directions: K1 +1.30, K2 +1.20, Cr +3.07, O1 −1.40 (principal values −2.68, −0.77 and −0.75), O2 −1.36 (principal values −2.79, −0.66 and −0.62), O3 −1.40 (principal values −2.76, −0.75 and −0.71).", "Static permittivity, with the ions free and the cell held: 5.44 along a, 8.31 along b and 7.29 along c, with a mean of 7.01. Of the 4.44 that the ions add to the mean, 0.82 comes from the vibration at 113 cm⁻¹ (kinetic energy 68% K and 24% O), 0.64 from that at 96 cm⁻¹ (75% K, 15% O and 10% Cr) and 0.51 from that at 59 cm⁻¹ (90% O). The polar vibrations' mean frequency, weighted by what each adds and taken over inverse squares, is 102 cm⁻¹.", "Optical vibrations at Γ, without the longitudinal shift, run from 22 to 1021 cm⁻¹, and number 81. The lowest one's kinetic energy is 57% O, 29% K and 14% Cr, and the highest one's 69% O and 31% Cr. With the field that a long polar wave brings, the highest frequency in any direction is 1039 cm⁻¹."]}, "run_times": {"this_calculation": ["Our DFT code, r²SCAN0 DFPT Γ-point phonons with their ground state (28 atoms, 12 k-points): 29 min on 32 vCPUs (AMD EPYC).", "Our DFT code, r²SCAN DFPT Γ-point phonons with their ground state, 2 runs (28 atoms): 8.9 min (12 k-points) and 15 min (24 k-points) on 16 vCPUs.", "Our DFT code, r²SCAN0 single point (28 atoms, 8 k-points): 1.7 min on 16 vCPUs (AMD EPYC).", "Our DFT code, r²SCAN0 DFPT permittivity and Born charges with their ground state (28 atoms, 8 k-points): 14 min on 16 vCPUs (Intel Xeon).", "Together these used 26 vCPU-hours."]}}